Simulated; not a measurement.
{"formula": "Cs2KFeOF5", "space_group": "I4mm", "property": "relaxed structure and formation energy", "method": {"name": "r²SCAN+U (U = 2.5 eV on Fe)", "program": "dft", "known_error": "On oxides and halides with a U in our tests, it missed measured formation enthalpies by 0.03 eV per atom and volumes by 1% on average. Its competing phases and elements may have used any of our builds. Put on one zero, their energies agreed within 0.13 meV per atom in nine of ten, but about one magnetic run in fifty ended in another state."}, "notes": ["A learned potential took the relaxation's first steps, and DFT finished it. No distortion of lower symmetry was looked for, except any that an order of spins or orbitals brings, so the crystal may be unstable against one.", "The hull is built from a list of measured and predicted phases of these elements, in the same method. Most of those were relaxed by a learned potential and then loosely by DFT, which in a few left the potential's cell as it was.", "The energies of the metals with a U, and of O₂, F₂ and Cl₂, each have a shift that is fitted to measured formation enthalpies.", "In our tests on fluorides of Cr and Co, the method favoured the metal's higher valence by about 0.2 eV per metal atom, which bears on the energy above the hull.", "A label such as F1 counts that element's sites, in the structure's order.", "The formation energy is relative to bcc Cs, bcc K, Fe's fitted energy, O₂'s fitted energy and F₂'s fitted energy.", "Our list of phases has no other structure of this formula, so none was compared.", "Its gap is called direct or indirect in the zone of the magnetic cell, which is twice as large as the crystal's primitive cell and folds its bands.", "In our tests on five chlorides and bromides, the gap in r²SCAN with a U was up to 1.5 eV too narrow. We have tested no fluoride, whose gap may be several eV too narrow.", "r²SCAN+U can choose the wrong magnetic order, or give one to a crystal that really has none."], "caution": "Some of these results are doubtful; see the notes after them.", "structure": {"cell": {"a": 6.405, "c": 8.825}, "sites": [["Cs", "4b", 0, 0.5, 0], ["K", "2a", 0, 0, 0.25], ["Fe", "2a", 0, 0, 0.74], ["O", "2a", 0, 0, 0.5513], ["F", "2a", 0, 0, 0.9567], ["F", "8c", 0.2151, 0.2151, 0.7534]], "relaxed_in": "r²SCAN+U (U = 2.5 eV on Fe)", "before_relaxation": {"source": "a calculated one from the Open Quantum Materials Database", "space_group": "I4mm", "cell": {"a": 6.274, "c": 8.666}, "sites": [["Cs", "4b", 0, 0.5, 0], ["K", "2a", 0, 0, 0.2505], ["Fe", "2a", 0, 0, 0.7403], ["O", "2a", 0, 0, 0.5473], ["F", "2a", 0, 0, 0.9614], ["F", "8c", 0.2191, 0.2191, 0.7538]]}}, "values": {"formation_energy_eV_per_atom": -2.627, "energy_above_hull_meV_per_atom": 82, "band_gap_eV": 2.05, "gap_is_direct": false, "least_direct_gap_eV": 2.06, "density_g_per_cm3": 4.33, "volume_Å3_per_atom": 18.1, "magnetic_order": "antiferromagnetic", "kind_of_order_is_decided_in_this_method": false, "net_moment_μB_per_formula_unit": 0.0, "dimensions_of_bonding": 3, "is_polar": true, "nearest_neighbours_Å": {"Fe–O": 1.66, "Fe–F": 1.91, "K–F": 2.58, "Cs–F": 3.16}, "neighbours": {"Cs": "10 F (4 at 3.16, 4 at 3.20 and 2 at 3.23 Å) and 2 O at 3.23 Å [distorted CsF₁₀O₂ cuboctahedron]", "K": "5 F (4 at 2.58 and 1 at 2.59 Å) and 1 O at 2.66 Å [KF₅O octahedron]", "Fe": "1 O at 1.66 Å and 5 F (1 at 1.91 and 4 at 1.95 Å) [FeOF₅ octahedron, uneven bonds, angles 87 to 93°]", "O": "1 Fe at 1.66 Å, 1 K at 2.66 Å and 4 Cs at 3.23 Å", "F1": "1 Fe at 1.91 Å, 1 K at 2.59 Å and 4 Cs at 3.23 Å", "F2": "1 Fe at 1.95 Å, 1 K at 2.58 Å and 4 Cs (2 at 3.16 and 2 at 3.20 Å)"}, "shortest_distances_of_other_pairs_Å": {"Cs–Fe": 3.84, "Cs–K": 3.89}, "lowest_mixture_of_other_formulas": [{"formula": "Cs2KFeF6", "space_group": "Fm-3m", "share_of_atoms": 0.778, "formation_energy_eV_per_atom": -2.976, "structure_is_from": "the Materials Project"}, {"formula": "CsO2", "space_group": "C2/c", "share_of_atoms": 0.1, "formation_energy_eV_per_atom": -1.056, "structure_is_from": "our own calculations"}, {"formula": "Fe2O3", "space_group": "R-3c", "share_of_atoms": 0.056, "formation_energy_eV_per_atom": -1.703, "structure_is_from": "the Materials Project"}, {"formula": "KF", "space_group": "Fm-3m", "share_of_atoms": 0.044, "formation_energy_eV_per_atom": -2.939, "structure_is_from": "the Materials Project"}, {"formula": "CsF", "space_group": "Fm-3m", "share_of_atoms": 0.022, "formation_energy_eV_per_atom": -2.867, "structure_is_from": "the Materials Project"}], "energy_above_that_mixture_meV_per_atom": 82}, "notes_on_the_results": {"notes": ["The lowest orders that were compared lie within 1 meV per magnetic atom of each other, so in this method the crystal would order only below about 10 K, if at all, unless other pairs of spins couple more strongly.", "The magnetic order is undecided, since the lowest states are too close to rank with confidence.", "The gap depends on the order: in r²SCAN+U and on the same k-points, another state, with a net moment of 4.0 μB per formula unit, has a gap that is 0.15 eV narrower.", "Occupations of the d shells' natural orbitals, out of 1 for each spin, with U = 2.5 eV on Fe: Fe, majority 1.00, 0.99 × 3, 0.66 and minority 0.33, 0.25 × 2, 0.20, 0.08.", "The electrons with a U may settle in several states, and this is the lowest that a search found in this cell."]}, "run_times": {"relaxation_and_ground_state": ["The learned potential PET-OMat, first guess at the structure, which DFT may not use (10 atoms): 11 s on 4 vCPUs (AMD EPYC).", "r²SCAN+U single point, 12 runs (spin-polarised): from 13 s (10 atoms, 75 k-points) to 49 s (20 atoms, 32 k-points, light settings) on 4 vCPUs (Intel Xeon), summing to 4.8 min.", "r²SCAN+U single point (20 atoms, 96 k-points, spin-polarised): 25 s on 16 vCPUs (Intel Xeon).", "r²SCAN+U search for the lowest filling of the orbitals, 2 runs (spin-polarised, light settings): 14 s (10 atoms, 16 k-points) and 40 s (20 atoms, 8 k-points) on 4 vCPUs (Intel Xeon).", "r²SCAN+U relaxation (10 atoms, 75 k-points, spin-polarised, 5 steps): 34 s on 4 vCPUs (Intel Xeon).", "r²SCAN+U single point (10 atoms, 45 k-points, light settings): 11 s on 4 vCPUs (Intel Xeon).", "r²SCAN+U single point with band energies, 2 runs (20 atoms, 96 k-points, spin-polarised): 49 s (bands at 24 k-points) and 50 s (bands at 58 k-points) on 16 vCPUs (Intel Xeon).", "Together these used 59 vCPU-minutes."]}}